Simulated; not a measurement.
{"formula": "Gd2Co17", "space_group": "R-3m", "property": "relaxed structure and formation energy", "method": {"name": "r²SCAN", "program": "dft", "known_error": "On magnetic metals in our tests, it missed measured formation enthalpies by 0.08 eV per atom and volumes by 2% on average. Its competing phases and elements may have used any of our builds. Put on one zero, their energies agreed within 0.13 meV per atom in nine of ten, but about one magnetic run in fifty ended in another state."}, "notes": ["A learned potential took the relaxation's first steps, and DFT finished it. No distortion of lower symmetry was looked for, except any that an order of spins or orbitals brings, so the crystal may be unstable against one.", "The hull is built from a list of measured and predicted phases of these elements, in the same method. Most of those were relaxed by a learned potential and then loosely by DFT, which in a few left the potential's cell as it was.", "In our tests the cohesive energies of 22 transition metals missed by 0.4 eV per atom on average, and a compound carries its elements' errors in proportion.", "The states at the Fermi level are averaged over about 0.1 eV.", "A label such as Co1 counts that element's sites, in the structure's order.", "r²SCAN puts the magnetic metals Cr, Fe and Co too low in energy beside many of their compounds, so one that has been made can seem unstable, most of all where that element is among its competing phases. In our tests, the formation energies of CoSb, Co₂P, Zr₂Co, HfCo₂, FeGe, FeSi and Cr₃Si lay about 0.1 to 0.2 eV per atom above measured ones, but those of Pt's alloys with Cr or Fe (CrPt₃, FePt, FePt₃ and Fe₃Pt) lay about as far below.", "r²SCAN can give a metal moments that are too large, or that the real one lacks, and can choose the wrong order."], "structure": {"cell": {"a": 8.29, "c": 12.095}, "sites": [["Gd", "6c", 0, 0, 0.3441], ["Co", "6c", 0, 0, 0.0944], ["Co", "9d", 0.5, 0, 0.5], ["Co", "18f", 0.2895, 0, 0], ["Co", "18h", 0.165, 0.835, 0.1773]], "relaxed_in": "r²SCAN", "before_relaxation": {"source": "a measured one from the Crystallography Open Database", "space_group": "R-3m", "cell": {"a": 8.377, "c": 12.198}, "sites": [["Gd", "6c", 0, 0, 0.333], ["Co", "6c", 0, 0, 0.094], ["Co", "9d", 0.5, 0, 0.5], ["Co", "18f", 0.283, 0, 0], ["Co", "18h", 0.1667, 0.8333, 0.1853]]}}, "values": {"formation_energy_eV_per_atom": -0.062, "energy_above_hull_meV_per_atom": 0, "cohesive_energy_eV_per_atom": 4.71, "band_gap_eV": 0.0, "states_at_fermi_level_per_eV_per_atom": 0.85, "unenhanced_sommerfeld_coefficient_mJ_per_K2_per_mol_of_atoms": 2.01, "density_g_per_cm3": 9.11, "volume_Å3_per_atom": 12.63, "magnetic_order": "ferrimagnetic", "kind_of_order_is_decided_in_this_method": true, "net_moment_μB_per_formula_unit": 14.27, "dimensions_of_bonding": 3, "is_polar": false, "nearest_neighbours_Å": {"Co–Co": 2.28, "Gd–Co": 2.96}, "neighbours": {"Gd": "19 Co at 2.96 to 3.21 Å and 1 Gd at 3.77 Å", "Co1": "13 Co at 2.28 to 2.66 Å and 1 Gd at 3.02 Å", "Co2": "10 Co (4 at 2.37, 4 at 2.38 and 2 at 2.55 Å) and 2 Gd at 3.21 Å [icosahedron]", "Co3": "10 Co at 2.37 to 2.66 Å and 2 Gd at 2.96 Å [distorted icosahedron]", "Co4": "9 Co at 2.38 to 2.57 Å and 3 Gd (1 at 2.99, 1 at 3.11 and 1 at 3.15 Å) [distorted icosahedron]"}, "lowest_mixture_of_other_formulas": [{"formula": "GdCo12", "space_group": "I4/mmm", "share_of_atoms": 0.805, "formation_energy_eV_per_atom": -0.034, "structure_is_by_analogy": true}, {"formula": "Gd2Co7", "space_group": "R-3m", "share_of_atoms": 0.195, "formation_energy_eV_per_atom": -0.076}], "energy_above_that_mixture_meV_per_atom": -20}, "measured": ["Measured at an unlisted temperature: a = 8.377 Å and c = 12.198 Å (Comptes Rendus Hebdomadaires des Seances de l'Academie des Sciences, Serie B 262, 1227, 1966; COD 1524097). The relaxed volume is 2.9% smaller. In the measured cell, the relaxed fractional coordinates put every atom within 0.14 Å of its measured place.", "The measured magnetic order is ferrimagnetic, from the saturation moment (Strnat et al., Journal of Applied Physics, 1966).", "A real order can be non-collinear, or repeat over a longer distance than any of the few arrangements that are calculated.", "Measured: density 8.882 g/cm³ (Th2Zn17 type, X-ray density).", "Measured: density 8.87 g/cm³ (Th2Zn17 type, single crystal).", "Measured: density 8.881 g/cm³ (Th2Zn17 type, X-ray density).", "Measured: saturation moment per atom 0.721 μB (Th2Zn17 type, 4.2 K).", "Measured: volume 13.01 Å³/atom (diffraction)."], "notes_on_the_results": {"notes": ["The formation energy is relative to ferromagnetic hcp Gd and ferromagnetic fcc Co (lower in r²SCAN than its usual form).", "Another structure of this formula, one from the Materials Project in space group P6_3/mmc, lies 2 meV per atom above the crystal, which counts as a tie, and has nearly the same volume.", "The relaxed crystal is itself among the listed phases, and the Materials Project or the COD lists a sample in its space group."]}, "run_times": {"relaxation_and_ground_state": ["r²SCAN single point, 2 runs (19 atoms, 50 k-points, spin-polarised): 24 to 25 s each on 4 vCPUs (AMD EPYC).", "r²SCAN single point, 78 runs (spin-polarised): from 9 s to 6.0 min (both of those: 19 atoms, 200 k-points, light settings) on 16 vCPUs, summing to 80 min.", "r²SCAN relaxation, 4 runs (19 atoms, spin-polarised): from 24 s (175 k-points, 7 steps) to 71 s (400 k-points, 6 steps) on 16 vCPUs (AMD EPYC), summing to 2.6 min.", "r²SCAN single point, with its SCF unconverged (19 atoms, 200 k-points, spin-polarised, light settings): 9.8 min on 16 vCPUs (AMD EPYC).", "r²SCAN single point, 2 runs (19 atoms, 200 k-points, spin-polarised, light settings): 7.5 to 12 min each on 32 vCPUs (AMD EPYC).", "r²SCAN single point (19 atoms, 200 k-points, spin-polarised, light settings): 8.7 min on 16 vCPUs (AMD EPYC).", "r²SCAN single point with band energies (19 atoms, 400 k-points, bands at 110 k-points, spin-polarised): 59 s on 16 vCPUs (AMD EPYC).", "Together these used 38 vCPU-hours."]}}